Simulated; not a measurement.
{"formula": "Li4NiMn3(PO4)4", "space_group": "Pm", "property": "effective masses", "method": {"name": "r²SCAN+U without spin–orbit coupling or phonons, as the bare bands' conductivity masses, averaged over each edge's carriers at 300 K", "program": "The DFT code and BoltzTraP2 26.3.1"}, "notes": ["A carrier's mass is the harmonic mean over directions.", "The distance to the next band is the least at one k-point, among the states within 0.1 eV of the edge.", "A density-of-states mass is that of one band with both spins which would hold as many carriers.", "The moments are held in their order, which a real crystal may have lost at 300 K. Another order, even of nearly the same energy, can halve or double a heavy mass.", "Values are capped at 50 mₑ. A heavier mass is only rough, and the interpolation's noise can make it far too light.", "These masses can depend strongly on the U, and with the same U two codes differed by a quarter in one of our tests. Real carriers in such a crystal may hop as small polarons, which are left out.", "Coordinates of k are in the reciprocal axes of the conventional cell.", "The remaining notes are on the crystal's structure and ground state.", "In our tests on oxides, the gap in r²SCAN with a U missed measured ones by 0.5 eV on average, and was about as often too wide as too narrow.", "r²SCAN+U can choose the wrong magnetic order, or give one to a crystal that really has none."], "caution": "Some of these results are doubtful; see the notes after them.", "structure": {"cell": {"a": 4.717, "b": 6.044, "c": 10.341, "beta": 90.01}, "sites": [["Li", "2c", 0, 0.2511, 0], ["Li", "2c", 0.4984, 0.2489, 0.5083], ["Ni", "1a", 0.0226, 0, 0.7258], ["Mn", "1a", 0.4758, 0, 0.2251], ["Mn", "1b", 0.5281, 0.5, 0.7818], ["Mn", "1b", 0.9708, 0.5, 0.2863], ["P", "1a", 0.5926, 0, 0.9055], ["P", "1a", 0.9127, 0, 0.419], ["P", "1b", 0.0865, 0.5, 0.5962], ["P", "1b", 0.4094, 0.5, 0.0944], ["O", "1a", 0.2352, 0, 0.4129], ["O", "1a", 0.2693, 0, 0.8983], ["O", "1a", 0.7076, 0, 0.045], ["O", "1a", 0.7924, 0, 0.5579], ["O", "1b", 0.2155, 0.5, 0.4591], ["O", "1b", 0.2867, 0.5, 0.9562], ["O", "1b", 0.7325, 0.5, 0.0976], ["O", "1b", 0.7636, 0.5, 0.5968], ["O", "2c", 0.2167, 0.295, 0.6663], ["O", "2c", 0.2764, 0.2969, 0.1641], ["O", "2c", 0.7331, 0.2012, 0.8364], ["O", "2c", 0.7771, 0.2017, 0.3484]], "relaxed_in": "r²SCAN+U (U = 2.4 eV on Ni and 1.7 eV on Mn)", "starting_structure": "a calculated one from the Materials Project"}, "values": {"electron_mass_mₑ": 9.2, "electron_masses_by_direction_mₑ": {"along b": 3.1, "at 2° from a": "over 50", "at 2° from the normal to the ab plane": "over 50"}, "electron_density_of_states_mass_mₑ": 9.0, "effective_density_of_conduction_states_at_300_K_per_cm3": 6.8e+20, "conduction_bottom_at": "zone-boundary point k = (0.5, 0.5, 0)", "distance_to_the_next_conduction_band_of_its_spin_eV": 0.19, "distance_to_the_conduction_bottom_of_the_other_spin_eV": 1.33, "hole_mass_mₑ": 8.5, "hole_masses_by_direction_mₑ": {"along c": 4.8, "along b": 7.7, "along a": "over 50"}, "hole_density_of_states_mass_mₑ": 5.9, "effective_density_of_valence_states_at_300_K_per_cm3": 3.6e+20, "valence_top_at": "zone-boundary point k = (0, 0.5, 0)", "distance_to_the_next_valence_band_of_its_spin_eV": 0.05, "distance_to_the_valence_top_of_the_other_spin_eV": 0.25}, "ground_state": {"method": "r²SCAN+U", "program": "dft", "energy_above_hull_meV_per_atom": 3, "magnetic_order": "ferrimagnetic"}, "notes_on_the_results": {"notes": ["The conduction band comes within 0.02 eV of its bottom at the zone-boundary point k = (0, 0.5, 0) too.", "Electrons, whose edge lies at the zone-boundary point k = (0.5, 0.5, 0): 3.10 mₑ along b, 470 at 2° from a and 3700 at 2° from the normal to the ab plane, with a harmonic mean of 9.23. Their band comes within 0.02 eV of that edge at the zone-boundary point k = (0, 0.5, 0), where the gap counts as direct. Their density-of-states mass, that of one band with both spins which would hold as many carriers as all their valleys do, is 9.01 mₑ. At the edge's own wavevector, the next band of its spin lies 0.34 eV higher. Among the states within 0.1 eV of the edge, that vertical distance falls to about 0.19 eV. The other spin's edge lies about 1.33 eV higher.", "Holes, whose edge lies at the zone-boundary point k = (0, 0.5, 0): 4.76 mₑ along c, 7.67 along b and 70 along a, with a harmonic mean of 8.46. Their density-of-states mass, that of one band with both spins which would hold as many carriers as all their valleys do, is 5.93 mₑ. At the edge's own wavevector, the next band of its spin lies 0.23 eV lower. Among the states within 0.1 eV of the edge, that vertical distance falls to about 0.05 eV. The other spin's edge lies about 0.25 eV lower."], "on_the_method": {"known_error": "We have no test on magnets or on bands as narrow as its electrons' and holes', whose masses depend strongly on the functional and the U, and whose real carriers often hop as small polarons."}}, "run_times": {"this_property": ["r²SCAN+U single point with band energies, 6 runs (28 atoms, 120 k-points, spin-polarised): from 41 s (bands at 1 k-point) to 2.5 min (bands at 320 k-points) on 16 vCPUs, summing to 9.1 min.", "BoltzTraP2, band interpolation and Boltzmann transport (28 atoms, 8 bands, 349 irreducible k-points): 5 s on 4 vCPUs (Intel Xeon).", "Together these used 2.4 vCPU-hours."]}}